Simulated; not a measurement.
{"formula": "Ba3In2MoO9", "space_group": "P-3m1", "property": "dielectric response", "method": {"name": "r²SCAN perturbation theory, at 0 K", "program": "dft", "known_error": "In our tests against measurements, in r²SCAN, electronic permittivities under 5, in transition metals' compounds, were typically 10% off (4 crystals), and static ones from 20 to 40 were 16% off (20, mostly measured at room temperature)."}, "notes": ["The indices and the reflectance, at normal incidence, hold well below the gap and above the vibrations, and the polarisability is by Clausius and Mossotti's relation. A single permittivity is a mean over directions, and the single index and the reflectance follow from the mean electronic permittivity. The principal indices are listed lowest first, and the birefringence is their spread.", "Tensors have x along a and y in the plane of a and b, and a Born tensor is that of the atom at its site's listed position, with a row for each direction of the field. An element's sites are numbered in the structure's order.", "The listed frequencies are harmonic, at Γ and transverse, with each degenerate set given once. Stability away from Γ wasn't calculated.", "The remaining notes are on the crystal's structure and ground state.", "The gap in r²SCAN is typically 20 to 30% too narrow, by our tests."], "caution": "Some of these results are doubtful; see the notes after them.", "structure": {"cell": {"a": 5.888, "c": 7.204}, "sites": [["Ba", "1a", 0, 0, 0], ["Ba", "2d", "1/3", "2/3", 0.3145], ["In", "2d", "1/3", "2/3", 0.8326], ["Mo", "1b", 0, 0, 0.5], ["O", "3e", 0.5, 0, 0], ["O", "6i", 0.1552, 0.8448, 0.6521]], "relaxed_in": "r²SCAN", "starting_structure": "a calculated one from the Materials Project"}, "values": {"static_permittivity": 37.4, "electronic_permittivity": 4.76, "ionic_permittivity": 32.7, "refractive_index": 2.18, "principal_refractive_indices": [2.179, 2.179, 2.188], "birefringence": 0.009, "reflectance_below_the_gap": 0.138, "electronic_polarisability_Å3_per_formula_unit": 28.7, "static_permittivity_tensor": [[41.7, 0, 0], [0, 41.7, 0], [0, 0, 28.9]], "electronic_permittivity_tensor": [[4.75, 0, 0], [0, 4.75, 0], [0, 0, 4.79]], "born_charges_e": [{"site": "Ba1", "mean": 2.76, "tensor": [[2.55, 0, 0], [0, 2.55, 0], [0, 0, 3.18]]}, {"site": "Ba2", "mean": 2.77, "tensor": [[2.83, 0, 0], [0, 2.83, 0], [0, 0, 2.64]]}, {"site": "In", "mean": 3.98, "tensor": [[3.95, 0, 0], [0, 3.95, 0], [0, 0, 4.04]]}, {"site": "Mo", "mean": 7.67, "tensor": [[7.79, 0, 0], [0, 7.79, 0], [0, 0, 7.42]]}, {"site": "O1", "mean": -2.46, "tensor": [[-2.2, 0, 0], [0, -2.6, -0.12], [0, -0.34, -2.6]]}, {"site": "O2", "mean": -2.76, "tensor": [[-3.29, 0.87, -1.26], [0.87, -2.28, 0.73], [-1.18, 0.68, -2.7]]}], "infrared_active_frequencies_cm-1": [92, 93, 111, 117, 122, 157, 194, 214, 272, 279, 339, 390, 494, 581, 610, 753], "permittivity_that_each_adds": [0.27, 0.84, 10.6, 3.05, 0.25, 9.52, 2.63, 0.68, 1.57, 0.63, 1.13, 0.02, 0.41, 0.51, 0.54, 0.0], "other_optical_frequencies_cm-1": [25, 95, 97, 127, 129, 216, 228, 233, 404, 417, 535, 789], "highest_polar_longitudinal_frequency_cm-1": 754}, "ground_state": {"method": "r²SCAN", "program": "dft", "energy_above_hull_meV_per_atom": 8, "magnetic_order": "none"}, "notes_on_the_results": {"notes": ["Of the 32.7 that the ions add to the mean permittivity, 10.6 comes from the vibration at 111 cm⁻¹ (kinetic energy 54% Ba, 29% O and 11% In), 9.52 from that at 157 cm⁻¹ (49% O and 47% In) and 3.05 from that at 117 cm⁻¹ (53% Ba, 21% O and 18% In). The lowest vibration that adds 0.1 or more is at 92 cm⁻¹ (95% Ba), and adds 0.27. The polar vibrations' mean frequency, weighted by what each adds and taken over inverse squares, is 137 cm⁻¹.", "The lowest optical vibration's kinetic energy is 100% O, and the highest one's 100% O.", "The lowest vibration at Γ, at 25 cm⁻¹, is too near zero to tell whether the crystal would distort.", "The structure's symmetry forbids piezoelectricity.", "The remaining notes are on the crystal's structure and ground state.", "The crystal lies 8 meV per atom above another structure of this formula, one built by analogy with a form of Ba₃In₂WO₉, in space group Immm."]}, "run_times": {"this_property": ["r²SCAN DFPT Γ-point phonons, permittivity and Born charges with their ground state (15 atoms, 100 k-points, further k-points of its own for the field's response): 65 s on 16 vCPUs (Intel Xeon)."]}}